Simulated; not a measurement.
{"material": "amorphous Si₅₅Ca₃₇Ti₈ oxide", "family": "silicate glasses and oxynitrides", "design": {"base": "Si", "second": "Ca", "second_percent": 37, "third": "Ti", "third_percent": 8, "fourth": null, "fourth_percent": 0, "nitrogen": 0}, "nominal_atomic_percent": {"Ca": 14.07, "O": 61.98, "Si": 20.91, "Ti": 3.04}, "method": "One cell of this glass, which learned potentials quenched from the melt and DFT then relaxed. One cell's values scatter about the glass's. Springs kept the hot anions from pairing. So fast a quench leaves more disorder than a real glass has, and the composition may really crystallise or unmix. VASP then calculated the cells in r²SCAN+rVV10 at one k-point, without spin. A cell counts as relaxed if no force is over 0.15 eV/Å. A learned potential proposes how the ions follow a strain or a field, and directions in which it slides are pinned. That can leave one cell's modulus a fifth too high. The moduli are Voigt's averages, an upper bound. Neighbours are counted within 1.32 times the cation's usual distance to its three nearest anions, and their means are over the cations. The mean bond length averages each kind of bond's median. The formation energy is from the elements' crystals and molecules, whose runs had their own cutoff and k-meshes, with no correction. The electrons' responses are plain r²SCAN's. The spectrum is of independent electrons on a finer mesh, with the empty bands raised by HSE06's shift. Tauc's line is fitted where α is 30,000 to 100,000 per cm, and no gap is given where it ends well below the cells' lowest transitions. The index is at 633 nm, from ε∞ in a finite field, with that spectrum's dispersion.", "check_against_measurements": {"summary": "Against measurements on dense films and bulk glasses of oxides and oxynitrides, this method's mean error, and its root-mean-square error in a change, were: density 1% low and 5% (45 cases); Young's modulus 18% low and 21% (29 cases); index 1% high and 3% (34 cases); dielectric constant κ 3% low and 37% (76 cases); Tauc gap 13% low and 23% (31 cases, and 1 with no value). Over amorphous materials of all sorts, they were 1% high and 2% for 50 bond lengths, and 1% high and 13% for 53 coordination numbers. No formation energy or thermal conductivity was compared.", "properties": {"density": {"bar": "met", "least_change_taken_as_resolved": "12%"}, "Young's modulus": {"bar": "missed, with an error in a change of 21% (23% among films), against a bar of 11% and 64% for predicting no change", "least_change_taken_as_resolved": "26%"}, "refractive index": {"bar": "missed, with an error in a change of 4.1% among films, against a bar of 3.5% and 19% for predicting no change", "least_change_taken_as_resolved": "7%"}, "dielectric constant κ": {"bar": "missed, with an error in a change of 37% (45% among films), against a bar of 15% and 90% for predicting no change", "least_change_taken_as_resolved": "57%"}, "Tauc gap": {"bar": "missed, with an error in a change of 23%, against a bar of 9% and 39% for predicting no change", "least_change_taken_as_resolved": "26%"}, "mean bond length": {"bar": "missed, with an error in a change of 2.7% among films, against a bar of 2% and 22% for predicting no change", "least_change_taken_as_resolved": "4%"}, "mean coordination number": {"bar": "missed, with an error in a change of 13% (15% among films), against a bar of 10% and 69% for predicting no change", "least_change_taken_as_resolved": "17%"}}}, "atoms_in_the_cell": {"Ca": 14, "O": 62, "Si": 21, "Ti": 3}, "density_g_per_cm3": 2.592, "youngs_modulus_gpa": 53.861, "mean_coordination": 4.658, "mean_bond_length_angstrom": 1.982, "formation_energy_ev_per_atom": -3.157, "bulk_modulus_gpa": 49.11, "shear_modulus_gpa": 20.445, "failures": [], "structure_from_the_learned_potential": {"cubic_cell_side_angstrom": 11.391, "positions_angstrom": {"Ca": [[0.089, 7.97, 8.53], [0.681, 9.043, 0.265], [6.294, 9.221, 4.321], [3.451, 7.202, 5.419], [10.895, 7.006, 5.127], [0.904, 5.055, 2.585], [2.529, 4.119, 10.99], [9.46, 9.967, 3.013], [10.844, 1.835, 5.526], [1.243, 0.288, 9.049], [3.775, 10.086, 1.239], [2.342, 1.622, 3.143], [5.265, 9.881, 7.923], [5.605, 1.634, 7.842]], "O": [[7.645, 2.718, 7.504], [11.208, 8.673, 3.523], [10.388, 2.783, 7.588], [11.026, 9.807, 9.744], [10.402, 11.067, 0.644], [8.361, 6.241, 4.791], [7.957, 9.743, 7.6], [10.524, 0.775, 3.095], [9.619, 2.154, 0.907], [9.005, 7.805, 9.105], [2.894, 4.98, 6.25], [7.436, 3.565, 0.525], [1.891, 7.977, 10.067], [1.589, 6.815, 3.882], [4.109, 5.831, 2.612], [7.89, 4.37, 2.964], [10.609, 3.681, 9.826], [8.213, 2.17, 9.893], [9.418, 5.649, 11.287], [10.34, 0.758, 9.547], [5.45, 3.557, 2.233], [8.249, 10.26, 4.954], [1.457, 3.09, 4.734], [2.229, 9.209, 4.543], [2.748, 3.713, 1.977], [9.138, 0.565, 6.871], [3.982, 6.137, 11.367], [3.034, 0.277, 5.068], [5.115, 8.065, 1.48], [6.059, 0.145, 9.487], [0.625, 5.058, 0.328], [9.948, 8.331, 0.501], [2.69, 5.407, 8.885], [0.62, 4.533, 7.336], [11.096, 5.86, 9.23], [3.532, 0.181, 7.78], [4.407, 9.364, 5.834], [3.951, 3.692, 4.301], [5.746, 6.978, 4.962], [7.191, 7.811, 11.335], [1.574, 7.028, 6.999], [7.411, 7.407, 6.944], [3.36, 0.927, 1.35], [3.374, 2.417, 6.511], [2.224, 1.996, 10.426], [4.434, 7.971, 8.826], [9.244, 4.95, 7.599], [10.416, 5.134, 3.711], [4.438, 10.248, 3.376], [8.381, 10.509, 10.408], [2.062, 8.719, 1.962], [6.449, 0.09, 6.518], [6.331, 5.78, 1.31], [6.831, 4.914, 6.398], [7.264, 0.939, 0.506], [6.02, 10.101, 0.276], [1.941, 10.883, 11.145], [1.135, 0.873, 6.81], [0.844, 1.504, 1.264], [10.016, 8.16, 6.777], [8.892, 3.676, 5.301], [7.433, 9.114, 2.355]], "Si": [[7.951, 10.904, 6.403], [1.891, 5.527, 7.464], [8.161, 4.033, 6.761], [2.812, 3.551, 5.469], [10.656, 4.37, 8.286], [10.798, 5.083, 10.681], [2.717, 0.878, 6.592], [4.863, 6.468, 1.296], [8.642, 8.257, 7.59], [4.061, 4.194, 2.764], [8.915, 4.834, 4.112], [8.193, 2.218, 0.099], [9.977, 10.81, 10.414], [6.818, 4.317, 1.776], [6.912, 11.183, 10.779], [2.159, 0.998, 0.289], [3.567, 10.142, 4.704], [6.584, 8.771, 1.065], [6.996, 6.407, 5.748], [10.668, 1.068, 1.526], [1.395, 8.368, 3.373]], "Ti": [[9.2, 1.713, 8.378], [3.327, 7.037, 9.741], [8.902, 7.396, 10.913]]}}, "structure_relaxed_by_dft": {"cubic_cell_side_angstrom": 11.357, "positions_angstrom": {"Ca": [[0.086, 7.959, 8.499], [0.682, 8.993, 0.261], [6.281, 9.181, 4.287], [3.442, 7.188, 5.393], [10.869, 6.972, 5.111], [0.932, 5.019, 2.607], [2.512, 4.11, 10.954], [9.438, 9.969, 3.016], [10.813, 1.853, 5.485], [1.233, 0.272, 9.017], [3.77, 10.059, 1.231], [2.288, 1.597, 3.129], [5.244, 9.867, 7.901], [5.574, 1.655, 7.833]], "O": [[7.612, 2.71, 7.494], [11.164, 8.656, 3.525], [10.349, 2.792, 7.555], [10.992, 9.773, 9.717], [10.353, 11.034, 0.656], [8.325, 6.207, 4.745], [7.942, 9.737, 7.57], [10.547, 0.807, 3.089], [9.583, 2.171, 0.907], [8.944, 7.769, 9.052], [2.89, 4.975, 6.23], [7.38, 3.563, 0.476], [1.894, 7.94, 10.041], [1.585, 6.802, 3.881], [4.085, 5.795, 2.622], [7.915, 4.296, 2.927], [10.618, 3.648, 9.805], [8.179, 2.158, 9.854], [9.351, 5.566, 11.276], [10.307, 0.758, 9.527], [5.449, 3.53, 2.23], [8.211, 10.24, 4.927], [1.449, 3.096, 4.72], [2.219, 9.193, 4.549], [2.743, 3.67, 1.97], [9.118, 0.58, 6.829], [3.99, 6.13, 11.343], [3.032, 0.288, 5.06], [5.113, 8.044, 1.517], [6.022, 0.162, 9.467], [0.622, 5.048, 0.361], [9.926, 8.249, 0.448], [2.698, 5.379, 8.867], [0.608, 4.551, 7.321], [11.03, 5.856, 9.239], [3.499, 0.156, 7.769], [4.412, 9.332, 5.82], [3.954, 3.658, 4.301], [5.709, 6.94, 4.892], [7.158, 7.776, 11.281], [1.591, 7.03, 6.999], [7.364, 7.421, 6.864], [3.347, 0.921, 1.358], [3.348, 2.414, 6.525], [2.262, 1.993, 10.362], [4.447, 7.952, 8.8], [9.196, 4.949, 7.597], [10.412, 5.096, 3.722], [4.432, 10.212, 3.361], [8.342, 10.47, 10.381], [2.055, 8.718, 1.966], [6.424, 0.123, 6.509], [6.331, 5.775, 1.354], [6.794, 4.909, 6.381], [7.246, 0.933, 0.521], [5.995, 10.068, 0.283], [1.937, 10.847, 11.097], [1.111, 0.878, 6.79], [0.842, 1.527, 1.205], [9.986, 8.135, 6.739], [8.856, 3.657, 5.294], [7.447, 9.08, 2.336]], "Si": [[7.919, 10.894, 6.372], [1.897, 5.521, 7.449], [8.121, 4.025, 6.749], [2.812, 3.54, 5.46], [10.617, 4.37, 8.274], [10.757, 5.046, 10.682], [2.697, 0.872, 6.582], [4.854, 6.449, 1.325], [8.602, 8.24, 7.541], [4.057, 4.152, 2.761], [8.901, 4.798, 4.09], [8.16, 2.219, 0.093], [9.936, 10.773, 10.388], [6.81, 4.293, 1.765], [6.88, 11.153, 10.754], [2.172, 1.002, 0.267], [3.567, 10.12, 4.696], [6.577, 8.736, 1.06], [6.956, 6.385, 5.694], [10.646, 1.087, 1.507], [1.389, 8.356, 3.376]], "Ti": [[9.174, 1.708, 8.348], [3.341, 7.016, 9.715], [8.856, 7.312, 10.848]]}}, "run_times": ["melt and quench on the learned potential PET-MAD-S 1.6 (with VASP's single points, to correct its pressure), 6 runs (97 to 100 atoms): 8,106 to 11,166 s each on 4 vCPUs (AMD EPYC).", "r²SCAN+rVV10 relaxation in VASP, 6 runs (97 to 100 atoms): 982 to 2,133 s each on 16 vCPUs (AMD EPYC, Intel Xeon).", "r²SCAN response to a field in VASP, 4 runs (100 atoms): 1,685 to 3,019 s each on 16 vCPUs (AMD EPYC).", "r²SCAN response to a field in VASP (again, by damped steps, as the Born charges had missed their sum rule) (100 atoms): 2,146 s on 16 vCPUs (AMD EPYC).", "r²SCAN+rVV10 force constants in VASP, 4 runs (100 atoms): 507 to 1,466 s each on 16 vCPUs (AMD EPYC, Intel Xeon).", "r²SCAN+rVV10 elastic constants in VASP, 5 runs (100 atoms): 926 to 2,745 s each on 16 vCPUs (AMD EPYC, Intel Xeon).", "HSE06 levels in VASP, 4 runs (100 atoms): 237 to 307 s each on 16 vCPUs (AMD EPYC).", "r²SCAN optical spectrum in VASP, 4 runs (100 atoms): 692 to 1,060 s each on 16 vCPUs (AMD EPYC).", "r²SCAN+rVV10 elastic constants in VASP, with no result: 1,013 s on 16 vCPUs (AMD EPYC)."]}